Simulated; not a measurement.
{"fragment": "NH", "formula": "HN", "face": "TiSi(210)", "about": "Part of a network of reactions for the thermal atomic layer deposition of TiSi on itself. The slab was cut from the crystal at rev-vdW-DF2's lattice (a = 6.520, b = 3.632, c = 4.994 Å), and is 8.2 Å thick, with its lowest 56% of atoms held and Si outermost. In rev-vdW-DF2 it had the lowest surface energy of 38 endings of 9 low-index faces that aren't polar, each in its smallest cell, at chemical potentials midway between those of the film's equilibria with its two neighbouring solids. In rev-vdW-DF2's tests of this slab with Cl, CO and an adatom, a finer k-mesh than the energies' moved an energy of adsorption by up to 0.005 eV (0.3%), a wider cell (where the site was the same) by 0.006 eV (0.4%), and more held layers by 0.03 eV (1.6%), where the percentages are of those energies' mean size.", "method": "Plane-wave PAW DFT. rev-vdW-DF2 made the structures and vibrations, from starts that learned potentials proposed, and r²SCAN+rVV10, optB88-vdW and RPBE are single points on those structures. optB88-vdW is close kin to rev-vdW-DF2, so their agreement shows little, and RPBE has no dispersion, so it binds large fragments too weakly. A star marks what is adsorbed. Each fragment is alone in its cell on a clean face, where a film that grows is crowded and rough. Energies are electronic, with no zero-point energy unless they say so. The slab is Ti32Si32, with its lowest 36 atoms held, in a cell of 0.97 nm² by 22.5 Å, with a dipole correction. Its k-mesh is 2×2 shifted for structures and 3×3 shifted for energies, which are extrapolated from a Gaussian smearing of 0.2 eV. Each energy had a search for lower electronic states. rev-vdW-DF2's also tested for a magnet, and the other methods have spin only where it found one. Free molecules and solids were relaxed in rev-vdW-DF2 too, in cells and meshes of their own, and each method has one cutoff for them and the slab. Atoms count as bonded within 1.22 times the sum of their covalent radii plus 0.1 Å, and hollows of different stacking aren't told apart. Wavenumbers are with the slab held still, so by the reduced mass the stretch of a bond to one of its atoms is too low, by up to about half where that atom is much the lighter.", "search": "The learned potential PET-MAD relaxed 32 starts, which were made by docking it at random sites. It then tried 16 changes to the lowest. Another learned potential relaxed 48 more starts. DFT relaxed 2 of the proposed structures.", "known_errors": ["Against 9 binding energies of H, O and small molecules on Ru, Rh and Ir, derived from measurements, the mean absolute error was 0.33 eV (29% of the mean size) in rev-vdW-DF2, 0.49 (43%) in r²SCAN+rVV10, 0.33 (29%) in optB88-vdW and 0.29 (25%) in RPBE. In rev-vdW-DF2, all of them were too strong. RPBE's error is mostly that of NH₃ and two alkanes, which it binds too weakly or not at all. In rev-vdW-DF2, 7 differences between them of over 0.2 eV (0.61 on average) were 25% off, and 100% had the right sign. So rev-vdW-DF2 missed our pass mark (0.2 eV and 25%, with differences under 50% off and 85% right in sign). Trends between faces are barely tested. No measured case had a halogen, a precursor or a large ligand, or was on Mo or a compound.", "A random 75 early fragments were searched again, about three times as hard and from another seed. In rev-vdW-DF2 that found a state over 0.1 eV lower (3% of a mean formation energy) in 6 of them, by at most 0.8 eV. The larger ones among them had had about 50 to 65 starts on PET-MAD, where later ones have 112."], "formation_energy_eV": {"reaction": "NH3(g) → NH* + H2(g)", "rev-vdW-DF2": -0.94, "r²SCAN+rVV10": -0.93, "optB88-vdW": -1.0, "RPBE": -0.41, "range": "0.59 eV, 72% of their mean size (0.07 eV without RPBE)", "signs": "agree"}, "in_rev-vdW-DF2": {"bonded": "N to 1 Si and 2 Ti", "bonds_to_the_slab_Å": {"N1–Si(s)": [1.78], "N1–Ti(s)": [2.04, 2.15]}, "own_bonds_Å": {"N1–H2": 1.02}, "bader_charge_e": -1.32, "bader_charges_e": {"N1": -1.7, "H2": 0.39}, "work_function_eV": {"clean": 4.59, "with_it": 4.3}, "d_band_centre_of_the_bonded_atoms_when_clean_eV": 1.05, "largest_move_of_a_slab_atom_Å": 0.21, "wavenumbers_cm-1": "311 408 564 572 763 3403", "poses_and_their_eV_above_it_on_the_structures_mesh": [["N to 1 Si and 2 Ti", 0.0], ["N to 1 Si and 2 Ti", 0.2]], "structure_Å": "N1 0.00 0.00 0.73; H2 0.12 -0.26 1.71; Ti(s) 1.06 -1.11 -0.78; Ti(s) -1.72 0.11 -0.37; Si(s) 0.44 1.59 0.05"}, "run_times": ["a search for a fragment's poses with the learned potential PET-MAD (66 atoms): 127 s on 16 vCPUs (Intel Xeon).", "relaxations with a learned potential, and not DFT (66 atoms): 7 s on one shared H100.", "rev-vdW-DF2 relaxation of a slab, 3 runs (64 to 66 atoms): 38 to 52 s each on 16 vCPUs (AMD EPYC, Intel Xeon).", "rev-vdW-DF2 single point on a slab, with a search for lower electronic states, 3 runs (64 to 66 atoms): 15 to 330 s each on 16 vCPUs (AMD EPYC, Intel Xeon).", "r²SCAN+rVV10 single point on a slab, with a search for lower electronic states, 2 runs (64 to 66 atoms): 100 to 273 s each on 16 vCPUs (AMD EPYC, Intel Xeon).", "optB88-vdW single point on a slab, with a search for lower electronic states, 2 runs (64 to 66 atoms): 33 to 37 s each on 16 vCPUs (AMD EPYC, Intel Xeon).", "RPBE single point on a slab, with a search for lower electronic states, 2 runs (64 to 66 atoms): 48 to 58 s each on 16 vCPUs (Intel Xeon).", "rev-vdW-DF2 force constants of an adsorbate by finite differences in the DFT code (66 atoms): 408 s on 16 vCPUs (Intel Xeon)."]}